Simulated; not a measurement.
{"material": "amorphous Al₅₄B₂₆Si₂₀ oxynitride with 50% N", "nominal_atomic_percent": {"Al": 23.68, "B": 11.4, "N": 28.07, "O": 28.07, "Si": 8.77}, "how_its_cells_were_made": "The learned potential PET-MAD-S 1.6 cooled 6 melts of about 101 atoms (starting temperature 3800 to 4300 K) at 110 to 120 K/ps, with its pressure corrected to DFT's, to 45% of their starting temperature, and then to 300 K in a few ps. VASP, in r²SCAN+rVV10 without spin, then relaxed each glass's atoms and volume at 0 K. Springs kept the hot anions from pairing. So fast a quench leaves more disorder than a real glass has, and the composition may really crystallise or unmix.", "caution": "Some of these results are doubtful; see the notes after them.", "cells": 6, "density": {"method": "The volume that VASP's r²SCAN+rVV10 gave after the learned potential's quench.", "known_error": "It was 4% from the measured density (root mean square) in 45 oxide glasses and dense films.", "g_per_cm3": 2.86}, "thermal_conductivity": {"method": "Calculated by the harmonic theory of Allen and Feldman, in r²SCAN+rVV10 without spin, by our plane-wave PAW DFT code. That relaxed each cell's atoms again at its volume, to 0.003 eV/Å, and found its force constants by perturbation theory, at 500 eV and Γ. They were interpolated to 4×4×4 wavevectors, with the long-ranged forces of the Born charges. A mode's diffusivity sums its couplings to the others by the heat flux, and we gave that sum's delta function a Gaussian's standard deviation of 1.6 to 1.8 meV, which is four spacings of the lower half of the modes. The modes have Bose–Einstein statistics, and the structure is frozen at every temperature. Anharmonicity, the long free paths of sound waves, any electrons' heat and a film's interfaces are left out.", "known_error": "It usually reads low, and it failed its check on films. For about 55 bulk oxide glasses at room temperature, it gave a median 0.8 of the measured value, and 0.65 to 1.1 for eight in ten. About a quarter of those were measured as diffusivities, which we multiplied by our own heat capacities. For 19 oxide and nitride films the median was 0.8 too, but that range was 0.5 to 1.6, and it predicted the changes between one laboratory's films no better than assuming none. In–Zn and In–Ga–Zn oxides read 0.45 to 0.75, and no oxide of Hf or Zr could be checked. Other temperatures are nearly unchecked, and the cold values can be much lower still, as Si₃N₄'s was at 100 K.", "numerical_tests": "In tests on three to fourteen oxide cells each, other k-points, a higher cutoff or HSE06 moved the value at 300 K by under 2%. Twice the atoms moved Al₂O₃'s by 2%, and SiO₂'s by −1 ± 8%. VASP's force constants, with our own sum, agreed within 3% in two cells.", "cautions": ["Some of these results are doubtful; see the notes after them."], "at_300_k_w_per_m_k": 1.24, "its_standard_error_over_the_cells": 0.03, "by_cell_at_300_k_w_per_m_k": {"1": 1.25, "2": 1.2, "3": 1.25, "4": 1.19, "5": 1.2, "6": 1.38}, "thermal_diffusivity_at_300_k_mm2_per_s": 0.557, "by_temperature_w_per_m_k": {"100 K": 0.491, "150 K": 0.767, "200 K": 0.976, "250 K": 1.13, "300 K": 1.24, "400 K": 1.39, "500 K": 1.48, "600 K": 1.54}, "notes_on_the_results": {"cautions": ["In cell 4, some interpolated modes away from Γ are imaginary, and are left out.", "In cells 1, 3, 4, 5 and 6, halving or doubling the Gaussian changes the value at 100 K by 10 to 14%."]}}, "minimum_thermal_conductivity": {"method": "Cahill and Pohl's formula, for comparison, with the speeds of sound from Voigt's averages of VASP's r²SCAN+rVV10 elastic constants. For those a learned potential proposed how the ions follow a strain.", "known_error": "For about 75 oxides and nitrides, the value at 300 K was a median 1.0 times the measured one, and 0.7 to 1.6 for eight in ten. Such cells' Young's moduli average about a fifth under the measured ones, so the speeds are probably a tenth low.", "longitudinal_and_transverse_speeds_km_per_s": [8.43, 4.71], "at_300_k_w_per_m_k": 1.5, "at_high_temperature_w_per_m_k": 2.0}, "thermodynamics": {"method": "Our harmonic sums over the same r²SCAN+rVV10 modes of our DFT code, at constant volume.", "known_error": "They weren't checked against measurements. They leave out anharmonicity, expansion, the glass transition and the configurational entropy.", "heat_capacity_j_per_g_k": {"100 K": 0.213, "150 K": 0.382, "200 K": 0.537, "250 K": 0.67, "300 K": 0.781, "400 K": 0.944, "500 K": 1.05, "600 K": 1.12}, "vibrational_entropy_at_300_k_j_per_k_and_mole_of_atoms": 11.6, "zero_point_energy_mev_per_atom": 107.0}, "vibrations": {"method": "Our sums over the same harmonic r²SCAN+rVV10 modes and Allen–Feldman diffusivities of our DFT code, with the cells pooled. A participation ratio is 1 where all atoms share a mode's energy equally.", "known_error": "They weren't checked against measurements. In four cells of various glasses, VASP's wavenumbers agreed within about 5 cm⁻¹ (root mean square). So small a cell describes the lowest band poorly, and overstates a localised mode's participation ratio.", "columns": ["per cent of the modes", "their mean diffusivity in mm²/s", "per cent of the conductivity at 300 K", "their mean participation ratio at Γ", "per cent of the infrared intensity at Γ, by the Born charges of every cell"], "by_wavenumber_per_cm": {"0 to 100": [1.9, 1.565, 9.1, 0.25, 0.2], "100 to 200": [9.0, 0.803, 21.3, 0.45, 1.2], "200 to 300": [12.7, 0.687, 24.0, 0.46, 2.5], "300 to 400": [12.7, 0.591, 18.5, 0.45, 4.6], "400 to 500": [10.9, 0.475, 11.1, 0.44, 6.5], "500 to 600": [10.5, 0.384, 7.3, 0.4, 9.2], "600 to 700": [10.0, 0.282, 4.1, 0.34, 11.6], "700 to 800": [8.7, 0.217, 2.2, 0.27, 14.5], "800 to 900": [7.1, 0.191, 1.2, 0.19, 11.9], "900 to 1000": [5.4, 0.168, 0.6, 0.14, 7.8], "1000 to 1100": [3.9, 0.133, 0.3, 0.1, 6.8], "1100 to 1200": [2.6, 0.104, 0.1, 0.06, 5.6], "1200 to 1300": [1.8, 0.159, 0.1, 0.06, 6.2], "1300 to 1400": [1.2, 0.075, 0.0, 0.04, 4.1], "1400 to 1500": [0.7, 0.056, 0.0, 0.03, 2.7], "1500 to 1600": [0.2, 0.054, 0.0, 0.03, 0.8], "1700 to 1800": [0.2, 0.053, 0.0, 0.02, 1.1], "1800 to 1900": [0.4, 0.054, 0.0, 0.03, 2.3], "2000 to 2100": [0.1, 0.039, 0.0, 0.02, 0.5]}}, "dielectric_response": {"method": "Perturbation theory in r²SCAN+rVV10 by our DFT code, on a shifted 2×2×2 mesh, with the ions' part from the harmonic modes at Γ. One soft mode can dominate that part in a cell, so these are medians over every cell.", "known_error": "These weren't themselves checked against measurements. In 356 oxide cells both constants were a median 2% above those of a method in VASP, whose static constant erred by about 25% against measured oxides. That one was 1.6 to 1.8 times too high for five of nine films with much La or Zr, and only 0.4 to 0.6 of the four highest measured constants, those of Nb₂O₅, SrTa₂O₆, LaLuO₃ and a bismuth borate.", "electronic_dielectric_constant": 3.35, "static_dielectric_constant": 8.03, "mean_born_charges_e": {"Al": 2.77, "B": 2.0, "N": -2.21, "O": -1.93, "Si": 3.18}}, "notes_on_the_results": {"caution": ["In these cells, as last relaxed in r²SCAN+rVV10 by our DFT code, boron has only two neighbours within 2 Å at 12 of 69 sites. The learned potential's fast quench often leaves such atoms, which a real glass needn't have. In r²SCAN+rVV10, cells with them typically have a harmonic mode at 1,800 to 2,100 cm⁻¹, which cells without them lack."]}, "run_times": ["r²SCAN+rVV10 relaxation, perturbation theory with a field and Allen–Feldman sums in our DFT code, 6 runs (98 to 105 atoms): 292 to 424 s each on 16 vCPUs (AMD EPYC)."]}